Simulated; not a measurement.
{"formula": "Si", "crystal": "Si", "space_group": "Fd-3m", "property": "how much a point defect lowers the lattice thermal conductivity", "of": {"defect": "Sb on Si's site", "site": "8a (0.125, 0.125, 0.125)", "charge": 1, "unpaired_electrons": 0, "guest's_distance_from_that_site_in_r²SCAN_Å": 0.01, "masses_amu": {"Sb": 121.8, "Si": 28.1}, "1e20_per_cm3_as_percent_of_the_atoms": 0.2}, "series": ["Defects on Si's site in Si, at a charge of +1, as scatterers of heat", "Sb on Si's site in Si, at each charge, as a scatterer of heat", "Sb on Si's site in different crystals, at a charge of +1, as a scatterer of heat"], "method": {"programs": "VASP 6.6.1 for the forces, phono3py 4.13 for three-phonon scattering and the Boltzmann equation, FourPhonon 1.3 for four-phonon scattering, and our own scripts for the sum over the three lowest branches, isotope scattering (by Tamura's formula), relaxations, force constants and T-matrix", "steps": ["The defect's spin and starting structure were taken from a separate search of ours in VASP, among several structures. By that search's energies in r²SCAN, set against HSE06's band edges, this is its stable charge for Fermi levels from 0 to 1.11 eV above the valence-band top, in a gap of 1.14 eV.", "It was relaxed in r²SCAN in supercells of 64 and 216 sites, and from r²SCAN's structure in HSE06 and in PBEsol in 64, each at that method's own lattice constants, in a uniform background charge. Since one k-point can distort a defect in the small supercell, r²SCAN relaxed it there with 4 symmetric ones, and the force that one alone then leaves was taken out of the other two methods' relaxations. Its distances and stretching constants are given for the large supercell in r²SCAN, and for the small one in the other two.", "In each of those, force constants were calculated for the guest and its first neighbours, and for any far-moved or spin-bearing atoms and their neighbours, by moves of ±0.02 Å, with symmetry used for equivalent atoms. In r²SCAN's small supercell that was done for the nearest 17 atoms, out to about the second neighbours, and every method takes the outer ones' part from there. HSE06 and PBEsol take the change from the small supercell to the large one from r²SCAN. Further out, to about 11 Å, the change in the force constants comes from the defect's strain and the pure crystal's third-order constants.", "Each phonon's rate of scattering is the T-matrix's, which holds to all orders for one defect in an endless crystal (after Mingo and others, 2010). It's averaged over the defect's orientations, multiplied by the concentration, and added to the phonon's other rates. A rate that is given for a frequency is a weighted mean over the phonons within about 12% of it, each scaled to it as the fourth power (or within about 20% and as the square, for the pure crystal's). So near a sharp resonance it can be far from the rate at that very frequency. Mass and bonds interfere, so their separate parts don't add up to the whole. A resonance here is a frequency at which one scattering channel's phase shift rises through an odd multiple of π/2, where that channel scatters as strongly as it can. It may be sharp or very broad, and is counted only if the shift goes on by at least 0.1π before it falls back. The shifts are found with the crystal's spectrum smoothed over about 0.2% of its highest frequency, so a resonance that needs a sharper feature of that spectrum, such as a flat band's edge, isn't counted. In 200 tests on coarser grids of frequencies and wavevectors, 96% gave the same result within 3%. In the others the lowest resonance moved by up to 60%, or was found on only one grid.", "The pure crystal was relaxed in each method, at 0 K and with no thermal expansion. HSE06's was relaxed in r²SCAN with the hybrid's change in the forces and stress added, as found in a supercell of 64 atoms.", "Its harmonic force constants come from moving each atom by ±0.02 Å, in r²SCAN in a supercell of 216 atoms. HSE06's and PBEsol's are those, plus the method's own difference from r²SCAN in 64 atoms. Each supercell has one k-point, away from Γ, and a cutoff of 420 eV.", "Its third- and fourth-order constants were fitted to the forces in small, randomly shaken supercells, in r²SCAN and in PBEsol. HSE06 has no fit of its own. It takes r²SCAN's, with the third order multiplied by 1.02, the ratio of the two methods' cubic forces in one shaken supercell.", "The conductivity is the lattice's alone, with three-phonon, four-phonon and natural isotope scattering, and is a mean over directions unless one is named. Relaxation times were summed over a mesh of 29,791 wavevectors, except in the three lowest branches, which our own script summed over 6,000 distinct ones that crowd towards Γ. There the three- and four-phonon rates are interpolated, with the three-phonon ones near Γ calculated on meshes two and four times as fine. For longer waves than were calculated, both are taken to fall as the square of the frequency. What the full solution of the Boltzmann equation adds to the relaxation times' result was taken from a mesh of 9,261 wavevectors, and the tunnelling between branches was added."], "known_error": "This method missed our pass mark against measurements at 300 K. For 11 impurities that give few free carriers, r²SCAN's added thermal resistivity is typically off by a factor of 1.6, either way, where the mark was 1.5. The worst three are off by 2.5 to 3, and the conductivity itself typically by 22%. Of 21 pairs of their samples that differ clearly, 15 are in the right order. A twelfth impurity gave no result. It's much worse for dopants that give free carriers. For five in Si, 3C-SiC and GaN, the measured added resistivity is typically four times r²SCAN's, and can be far more, probably because the carriers' own scattering is left out. So these values aren't those of a crystal with that many free carriers. The change in the force constants is cut off beyond the nearest atoms, in every method alike. Against r²SCAN's own forces for a frozen sound wave, on ten dopants, that put the bonds' part of the scattering off by about 10% in the middle of the acoustic band, and by a typical factor of 1.5 (2.7 at worst) at the lowest frequencies tested, either way. Against published calculations of 12 defects, r²SCAN's added resistivity is within 40% for nine. For three shallow dopants it's about two to four times smaller than theirs, which we haven't explained."}, "results": {"r²SCAN": {"mean_conductivity_at_300_K_without_free_carriers_W_per_m_K": {"pure": 159, "1e17 per cm³": 158, "1e18 per cm³": 152, "1e19 per cm³": 127, "1e20 per cm³": 70.5, "1e21 per cm³": 21.9}, "defects_per_cm3_that_lower_it_by": {"a tenth": 3.3e+18, "half": 7.3e+19}, "with_1e20_defects_per_cm3": {"fall_at_300_K_percent": 56, "added_thermal_resistivity_at_300_K_m_K_per_kW": 7.9, "conductivity_at_300_K_with_part_of_the_scattering_W_per_m_K": {"the change of mass alone": 70.9, "the change of the bonds alone": 145}, "other_conductivities_W_per_m_K": {"at 200 K": {"pure": 285, "with_defects": 97.1}, "at 400 K": {"pure": 110, "with_defects": 56.7}, "at 600 K": {"pure": 67.1, "with_defects": 40.7}, "with boundaries that limit free paths to 20 nm, at 300 K": {"pure": 17.9, "with_defects": 13.8}, "with boundaries that limit free paths to 100 nm, at 300 K": {"pure": 46.2, "with_defects": 26.9}, "with boundaries that limit free paths to 1000 nm, at 300 K": {"pure": 95.0, "with_defects": 41.1}}, "below_which_half_of_the_heat_is_carried_by_relaxation_times_at_300_K": {"frequency_THz": {"pure": 3.1}, "free_path_nm": {"pure": 370}}, "mean_scattering_rates_of_phonons_at_300_K_per_ns": {"1 THz": {"by_the_defects": 0.37, "by_their_mass_alone": 0.35, "by_their_bonds_alone": 0.0031, "in_the_pure_crystal": 0.95}, "1.5 THz": {"by_the_defects": 2.7, "by_their_mass_alone": 2.4, "by_their_bonds_alone": 0.019, "in_the_pure_crystal": 2.5}, "2 THz": {"by_the_defects": 17, "by_their_mass_alone": 14, "by_their_bonds_alone": 0.079, "in_the_pure_crystal": 5.5}, "3 THz": {"by_the_defects": 300, "by_their_mass_alone": 320, "by_their_bonds_alone": 1.1, "in_the_pure_crystal": 14}, "4 THz": {"by_the_defects": 86, "by_their_mass_alone": 89, "by_their_bonds_alone": 12, "in_the_pure_crystal": 41}, "6 THz": {"by_the_defects": 68, "by_their_mass_alone": 62, "by_their_bonds_alone": 11, "in_the_pure_crystal": 53}}}, "lowest_resonance": {"frequency_THz": 2.8}, "the_guest's_neighbours": [{"to": "4 Si", "distance_Å": 2.56, "stretching_constant_eV_per_Å2": 7.2}], "Si's_neighbours_in_the_pure_crystal": [{"to": "4 Si", "distance_Å": 2.36, "stretching_constant_eV_per_Å2": 7.8}], "principal_stiffnesses_against_moving_that_atom_alone_eV_per_Å2": {"Sb": [12.9, 12.9, 12.9], "Si in the pure crystal": [13.8, 13.8, 13.8]}}, "HSE06": {"mean_conductivity_at_300_K_without_free_carriers_W_per_m_K": {"pure": 167, "1e17 per cm³": 167, "1e18 per cm³": 160, "1e19 per cm³": 133, "1e20 per cm³": 73.6, "1e21 per cm³": 22.8}, "defects_per_cm3_that_lower_it_by": {"a tenth": 3.2e+18, "half": 7.1e+19}, "with_1e20_defects_per_cm3": {"fall_at_300_K_percent": 56, "added_thermal_resistivity_at_300_K_m_K_per_kW": 7.6, "conductivity_at_300_K_with_part_of_the_scattering_W_per_m_K": {"the change of mass alone": 73.9, "the change of the bonds alone": 154}, "other_conductivities_W_per_m_K": {"at 200 K": {"pure": 302, "with_defects": 102}, "at 400 K": {"pure": 116, "with_defects": 59.2}, "at 600 K": {"pure": 70.9, "with_defects": 42.6}, "with boundaries that limit free paths to 20 nm, at 300 K": {"pure": 18.1, "with_defects": 14.0}, "with boundaries that limit free paths to 100 nm, at 300 K": {"pure": 46.6, "with_defects": 27.3}, "with boundaries that limit free paths to 1000 nm, at 300 K": {"pure": 97.0, "with_defects": 41.8}}, "below_which_half_of_the_heat_is_carried_by_relaxation_times_at_300_K": {"frequency_THz": {"pure": 3.0}, "free_path_nm": {"pure": 440}}, "mean_scattering_rates_of_phonons_at_300_K_per_ns": {"1 THz": {"by_the_defects": 0.36, "by_their_mass_alone": 0.34, "by_their_bonds_alone": 0.0027, "in_the_pure_crystal": 0.88}, "1.5 THz": {"by_the_defects": 2.6, "by_their_mass_alone": 2.4, "by_their_bonds_alone": 0.017, "in_the_pure_crystal": 2.3}, "2 THz": {"by_the_defects": 17, "by_their_mass_alone": 13, "by_their_bonds_alone": 0.069, "in_the_pure_crystal": 5.0}, "3 THz": {"by_the_defects": 310, "by_their_mass_alone": 320, "by_their_bonds_alone": 0.92, "in_the_pure_crystal": 13}, "4 THz": {"by_the_defects": 85, "by_their_mass_alone": 88, "by_their_bonds_alone": 10, "in_the_pure_crystal": 39}, "6 THz": {"by_the_defects": 67, "by_their_mass_alone": 61, "by_their_bonds_alone": 9.1, "in_the_pure_crystal": 56}}}, "lowest_resonance": {"frequency_THz": 2.9}, "the_guest's_neighbours": [{"to": "4 Si", "distance_Å": 2.54, "stretching_constant_eV_per_Å2": 7.8}], "Si's_neighbours_in_the_pure_crystal": [{"to": "4 Si", "distance_Å": 2.35, "stretching_constant_eV_per_Å2": 8.1}], "principal_stiffnesses_against_moving_that_atom_alone_eV_per_Å2": {"Sb": [13.4, 13.4, 13.4], "Si in the pure crystal": [14.3, 14.3, 14.3]}}, "PBEsol": {"mean_conductivity_at_300_K_without_free_carriers_W_per_m_K": {"pure": 127, "1e17 per cm³": 127, "1e18 per cm³": 122, "1e19 per cm³": 103, "1e20 per cm³": 60.3, "1e21 per cm³": 20.1}, "defects_per_cm3_that_lower_it_by": {"a tenth": 3.5e+18, "half": 8.5e+19}, "with_1e20_defects_per_cm3": {"fall_at_300_K_percent": 53, "added_thermal_resistivity_at_300_K_m_K_per_kW": 8.7, "conductivity_at_300_K_with_part_of_the_scattering_W_per_m_K": {"the change of mass alone": 60.7, "the change of the bonds alone": 117}, "other_conductivities_W_per_m_K": {"at 200 K": {"pure": 231, "with_defects": 84.8}, "at 400 K": {"pure": 87.3, "with_defects": 47.5}, "at 600 K": {"pure": 52.9, "with_defects": 33.5}, "with boundaries that limit free paths to 20 nm, at 300 K": {"pure": 15.3, "with_defects": 12.2}, "with boundaries that limit free paths to 100 nm, at 300 K": {"pure": 36.2, "with_defects": 22.8}, "with boundaries that limit free paths to 1000 nm, at 300 K": {"pure": 73.1, "with_defects": 34.6}}, "below_which_half_of_the_heat_is_carried_by_relaxation_times_at_300_K": {"frequency_THz": {"pure": 2.6}, "free_path_nm": {"pure": 540}}, "mean_scattering_rates_of_phonons_at_300_K_per_ns": {"1 THz": {"by_the_defects": 0.47, "by_their_mass_alone": 0.45, "by_their_bonds_alone": 0.004, "in_the_pure_crystal": 1.1}, "1.5 THz": {"by_the_defects": 3.9, "by_their_mass_alone": 3.4, "by_their_bonds_alone": 0.026, "in_the_pure_crystal": 2.8}, "2 THz": {"by_the_defects": 36, "by_their_mass_alone": 24, "by_their_bonds_alone": 0.12, "in_the_pure_crystal": 6.3}, "3 THz": {"by_the_defects": 100, "by_their_mass_alone": 150, "by_their_bonds_alone": 3.7, "in_the_pure_crystal": 21}, "4 THz": {"by_the_defects": 55, "by_their_mass_alone": 53, "by_their_bonds_alone": 25, "in_the_pure_crystal": 66}, "6 THz": {"by_the_defects": 58, "by_their_mass_alone": 50, "by_their_bonds_alone": 13, "in_the_pure_crystal": 84}}}, "lowest_resonance": {"frequency_THz": 2.5}, "the_guest's_neighbours": [{"to": "4 Si", "distance_Å": 2.56, "stretching_constant_eV_per_Å2": 7.2}], "Si's_neighbours_in_the_pure_crystal": [{"to": "4 Si", "distance_Å": 2.35, "stretching_constant_eV_per_Å2": 7.7}], "principal_stiffnesses_against_moving_that_atom_alone_eV_per_Å2": {"Sb": [12.1, 12.1, 12.1], "Si in the pure crystal": [13.1, 13.1, 13.1]}}}, "agreement": "At 300 K, 1e20 of these defects per cm³ lower the mean conductivity by 56% in r²SCAN, 56% in HSE06 and 53% in PBEsol. So the methods agree closely on the added resistivity, whose largest value is 1.15 times the smallest. Beside that of the Si that it replaces, the guest's mean stiffness is 7% lower in r²SCAN, 6% lower in HSE06 and 8% lower in PBEsol. In every method the change of mass alone scatters more than that of the bonds. The lowest resonance is at 2.8 THz in r²SCAN, 2.9 THz in HSE06 and 2.5 THz in PBEsol.", "structure": {"host": {"cell_in_Å": {"r²SCAN": {"a": 5.44}, "HSE06": {"a": 5.432}, "PBEsol": {"a": 5.436}}, "sites_in_r²SCAN": [["Si", "8a", 0.125, 0.125, 0.125]], "origin_choice": 2, "starting_structure": "a measured one from the Crystallography Open Database"}, "the_guest's_place_in_r²SCAN_as_fractions_of_the_cell": [0.125, 0.126, 0.126], "nearby_atoms_in_r²SCAN_in_Å_from_the_guest_with_x_along_a_and_y_in_the_plane_of_a_and_b": [["Sb", 0.0, 0.0, 0.0], ["Si", 1.48, -1.48, 1.47], ["Si", 1.48, 1.47, -1.48], ["Si", -1.48, 1.48, 1.48], ["Si", -1.47, -1.48, -1.48], ["Si", 0.01, 2.75, 2.75], ["Si", 0.02, -2.76, -2.76], ["Si", -2.75, -2.76, 0.01], ["Si", -2.76, -0.02, 2.75], ["Si", 2.76, 2.75, 0.01], ["Si", 2.76, -0.02, -2.76], ["Si", -0.01, 2.75, -2.76], ["Si", -2.75, 0.01, -2.76], ["Si", -2.76, 2.75, -0.02], ["Si", -0.01, -2.76, 2.75], ["Si", 2.76, -2.76, -0.02], ["Si", 2.76, 0.01, 2.75]]}, "notes": {"on all the methods": ["These values are for this defect alone, spread at random, with no clusters or precipitates. The higher concentrations may be far more than the crystal can dissolve.", "A charged defect comes with free carriers or with other defects that balance its charge, and their own scattering is left out, as is any heat that carriers conduct. For a shallow dopant, the free carriers can scatter more than the dopant does.", "Spin–orbit coupling is left out.", "In r²SCAN, the added resistivity at 1e20 per cm³ changes by 2.4% without the finest mesh of wavevectors, by relaxation times, and by 0.51% if the second neighbours' own force constants come from the strain alone.", "The pure crystal's own force constants and scattering rates were calculated once beforehand, in 83 core-hours, which the runs below leave out.", "VASP prints its BRMIX warning once in a charged cell's first, rough run, since that starts from neutral atoms' density. That one is harmless."]}, "run_times": ["r²SCAN relaxation in VASP, 2 runs (64 to 216 atoms): 270 to 888 s each on 32 vCPUs (AMD EPYC).", "r²SCAN relaxation in VASP (64 atoms): 56 s on 16 vCPUs (Intel Xeon).", "r²SCAN force constants in VASP (64 atoms): 320 s on 16 vCPUs (Intel Xeon).", "the change in the force constants, and the supercell's stability, 4 runs: 1 to 2 s each on 4 vCPUs (AMD EPYC, Intel Xeon).", "r²SCAN force constants in VASP, 2 runs (216 atoms): 1,068 to 1,487 s each on 32 vCPUs (Intel Xeon).", "the T-matrix, and the Boltzmann equation in phono3py, 3 runs: 460 to 595 s each on 16 vCPUs (AMD EPYC).", "the scattering's phase shifts, for any resonances, 3 runs: 84 to 93 s each on 16 vCPUs (Intel Xeon).", "HSE06 relaxation in VASP (64 atoms): 218 s on 16 vCPUs (Intel Xeon).", "HSE06 force constants in VASP (64 atoms): 1,252 s on 16 vCPUs (AMD EPYC).", "PBEsol relaxation in VASP (64 atoms): 27 s on 16 vCPUs (Intel Xeon).", "PBEsol force constants in VASP (64 atoms): 122 s on 16 vCPUs (Intel Xeon)."]}